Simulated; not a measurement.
{"formula": "Y4ZnGa3", "space_group": "P4/mmm", "property": "relaxed structure and formation energy", "method": {"name": "r²SCAN", "program": "dft", "known_error": "On alloys and other crystals with few anions or none in our tests, it missed measured formation enthalpies by 0.05 eV per atom and volumes by 1.5% on average. Its competing phases and elements may have used any of our builds. Put on one zero, their energies agreed within 0.13 meV per atom in nine of ten, but about one magnetic run in fifty ended in another state."}, "notes": ["A learned potential took the relaxation's first steps, and DFT finished it. No distortion of lower symmetry was looked for, except any that an order of spins or orbitals brings, so the crystal may be unstable against one.", "The hull is built from a list of measured and predicted phases of these elements, in the same method. Most of those were relaxed by a learned potential and then loosely by DFT, which in a few left the potential's cell as it was.", "In our tests the cohesive energies of 22 transition metals missed by 0.4 eV per atom on average, and a compound carries its elements' errors in proportion.", "The states at the Fermi level are averaged over about 0.1 eV.", "A label such as Ga1 counts that element's sites, in the structure's order.", "The formation energy is relative to hcp Y (ferromagnetic in r²SCAN, unlike the real metal; the moments lower that metal by about 40 meV per Y atom), hcp Zn and α-Ga."], "values": {"formation_energy_eV_per_atom": -0.603, "energy_above_hull_meV_per_atom": 68, "cohesive_energy_eV_per_atom": 3.91, "band_gap_eV": 0.0, "states_at_fermi_level_per_eV_per_atom": 0.47, "unenhanced_sommerfeld_coefficient_mJ_per_K2_per_mol_of_atoms": 1.1, "density_g_per_cm3": 5.79, "volume_Å3_per_atom": 22.59, "magnetic_order": "none", "dimensions_of_bonding": 3, "is_polar": false, "nearest_neighbours_Å": {"Y–Ga": 3.08, "Y–Zn": 3.08}, "neighbours": {"Y": "2 Zn at 3.08 Å, 6 Ga (2 at 3.08 and 4 at 3.09 Å) and 6 Y (1 at 3.55, 4 at 3.56 and 1 at 3.57 Å)", "Zn": "8 Y at 3.08 Å [cube]", "Ga1": "8 Y at 3.09 Å [cube]", "Ga2": "8 Y at 3.08 Å [cube]", "Ga3": "8 Y at 3.09 Å [cube]"}, "shortest_distances_of_other_pairs_Å": {"Zn–Ga": 3.56, "Ga–Ga": 3.56}, "lowest_mixture_of_other_formulas": [{"formula": "YGa", "space_group": "Cmcm", "share_of_atoms": 0.5, "formation_energy_eV_per_atom": -0.764, "structure_is_from": "the Materials Project"}, {"formula": "Y3Ga2", "space_group": "I4/mcm", "share_of_atoms": 0.312, "formation_energy_eV_per_atom": -0.653, "structure_is_from": "the Materials Project"}, {"formula": "YZn2", "space_group": "Imma", "share_of_atoms": 0.188, "formation_energy_eV_per_atom": -0.453, "structure_is_by_analogy": true}], "energy_above_that_mixture_meV_per_atom": 68}, "structure": {"cell": {"a": 5.038, "c": 7.119}, "sites": [["Y", "4i", 0, 0.5, 0.2491], ["Zn", "1a", 0, 0, 0], ["Ga", "1b", 0, 0, 0.5], ["Ga", "1c", 0.5, 0.5, 0], ["Ga", "1d", 0.5, 0.5, 0.5]], "relaxed_in": "r²SCAN", "before_relaxation": {"source": "a calculated one from the Alexandria database", "space_group": "P4/mmm", "cell": {"a": 5.073, "c": 7.124}, "sites": [["Y", "4i", 0, 0.5, 0.249], ["Zn", "1a", 0, 0, 0], ["Ga", "1b", 0, 0, 0.5], ["Ga", "1c", 0.5, 0.5, 0], ["Ga", "1d", 0.5, 0.5, 0.5]]}}, "notes_on_the_results": {"notes": ["Another structure of this formula, one from the Materials Project in space group Imm2, lies 54 meV per atom below the crystal. That structure has a formation energy of −0.657 eV per atom and 23.8 Å³ per atom, and is listed with 8 atoms in its primitive cell. On its own mesh of k-points, that structure's gap is zero in r²SCAN.", "No lower state came from starting with parallel spins."]}, "run_times": {"relaxation_and_ground_state": ["The learned potential PET-MAD, first guess at the structure, which DFT may not use (8 atoms): 13 s on 4 vCPUs (AMD EPYC).", "r²SCAN single point, 5 runs (8 atoms): from 8 s (64 k-points, spin-polarised) to 18 s (245 k-points, spin-polarised, light settings) on 4 vCPUs, summing to 58 s.", "r²SCAN relaxation (8 atoms, 216 k-points, 4 steps): 24 s on 4 vCPUs (Intel Xeon).", "r²SCAN single point with band energies (8 atoms, 256 k-points, bands at 138 k-points): 12 s on 16 vCPUs (Intel Xeon).", "Together these used 9.5 vCPU-minutes."]}}